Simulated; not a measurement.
{"formula": "YH2Cl", "space_group": "R-3m", "property": "orbital make-up of the electronic states", "method": {"name": "r²SCAN+rVV10, with Löwdin's projections of the states", "program": "our DFT code", "known_error": "In our tests on 61 crystals, our DFT code and VASP agreed within 0.05 eV on a centre and 1 point on a share nine times in ten, but another choice of orbitals often changes a share by 10 to 60% of itself, and typically moves a centre by 0.1 eV, or by 0.3 for an early metal's d and 0.7 for a metal's p."}, "notes": ["Our DFT code projects the states on free atoms' orbitals, made orthogonal by Löwdin's method, and our own script averages over energy, so counts and shares are approximate.", "A shell's centre is the mean energy of the middle 80% of its filled states, over all its element's atoms, and its marks are the means around their 10% and 90% points. Its count includes its share of the bonds, so a formally empty shell has one too.", "Energies are from the valence-band top, and states are counted down to −12 eV, or −17 for Y 4d and Cl 3p. A shell may have gaps between its marks, so its centre is a mean and needn't be a level. Weight in a distant band can pull a mark far out, and the centre too.", "The shares of the highest filled and the lowest empty state are means over any states that are degenerate with them. Those within 0.3 eV can differ, since a flatter band nearby can outweigh that state.", "The rest of the states lies in shells that aren't named, such as most elements' outer s, or in no orbital, as between the atoms. Most metals' empty p shells aren't projected on, so their neighbours' counts and shares take in part of that weight.", "The d shell of Y is wide enough to take in part of the neighbours' states, so its weight in the filled states can be too high.", "The remaining notes are on the crystal's structure and ground state.", "The gap in r²SCAN+rVV10 is typically 20 to 30% too narrow, by our tests."], "structure": {"cell": {"a": 3.69, "c": 29.232}, "sites": [["Y", "6c", 0, 0, 0.1115], ["H", "6c", 0, 0, 0.1871], ["H", "6c", 0, 0, 0.4524], ["Cl", "6c", 0, 0, 0.2823]], "relaxed_in": "r²SCAN+rVV10", "starting_structure": "a calculated one, made by putting other elements into a structure from the Materials Project or the Crystallography Open Database and relaxing it with the learned potential PET-OMat"}, "values": {"filled_shells": {"Y 4d": {"electrons_per_atom": 1.9, "centre_eV": -4.16, "lower_mark_eV": null, "upper_mark_eV": -2.7}, "H 1s": {"electrons_per_atom": 1.2, "centre_eV": -4.07, "lower_mark_eV": -6.3, "upper_mark_eV": -2.4}, "Cl 3p": {"electrons_per_atom": 5.4, "centre_eV": -4.29, "lower_mark_eV": -5.5, "upper_mark_eV": -3.4}}, "shares_within_0.3_eV_of_the_valence_band_top_percent": {"H 1s": 82, "Y 4d": 11, "Cl 3p": 1, "the rest": 6}, "shares_within_0.3_eV_of_the_conduction_band_bottom_percent": {"Y 4d": 86, "Cl 3p": 9, "H 1s": 1, "the rest": 5}, "shares_of_the_highest_filled_state_percent": {"H 1s": 90, "Y 4d": 3, "the rest": 7}, "shares_of_the_lowest_empty_state_percent": {"Y 4d": 89, "Cl 3p": 7, "the rest": 4}}, "ground_state": {"method": "r²SCAN+rVV10", "program": "our DFT code", "energy_above_hull_meV_per_atom": 0, "magnetic_order": "none"}, "notes_on_the_results": {"notes": ["Part of Y 4d lies far down, among the s bands, which pull its lower mark down to −8.4 eV, so that isn't given as a value."]}, "run_times": {"this_property": ["Our DFT code, r²SCAN+rVV10 single point with density of states (8 atoms, 8×8×8 k-mesh, 17×17×17 k-mesh for the density of states): 13 s on 16 vCPUs (Intel Xeon)."]}}